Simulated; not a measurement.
{"molecule": "AlCl2(NEt2)", "what": "The cross section and rate for the ionisation of dichloro(diethylamido)aluminium by electrons, with its polarisability, in the gas", "formula": "C4H10AlCl2N", "ligands": {"NEt2": "diethylamido"}, "about": "Each species is calculated as one molecule in vacuum, in its lowest form found. Molecules are chosen to fill series, and some have never been made.", "series": ["The ions of MCl2(NEt2), in the gas", "The ions of Al(NEt2)X2, in the gas", "The ions of AlCl2X, in the gas", "The ions of AlClₙ(NEt2), in the gas", "The ions of AlCl₃₋ₙ(NEt2)ₙ, in the gas"], "method": {"structure": "The lowest form found of the neutral, a singlet, from starts that the learned potential OrbMol-v2 proposed. It was relaxed in ωB97X-D3(BJ), in PySCF.", "cross_section": "The binary-encounter-Bethe (BEB) model of Kim and Rudd (Phys. Rev. A 50, 3954), a formula with no fitted constant, on the binding and kinetic energies of Hartree–Fock orbitals from PySCF 2.15.1. Those are in def2-TZVP. The level with the largest share (99%) of the orbital that ωB97X-D3(BJ)'s ion lacks is moved to ωB97M-V's vertical ionisation energy, as is any that lies above that, and the others keep Hartree–Fock's energies, which are often too deep. The rates depend strongly on those levels, so they're rougher than the peak. It's the total over all the ions that a collision gives, but leaves out excitation followed by autoionisation. Orbitals of like energies are listed together. Atoms beyond Ne have that basis uncontracted, and SBKJC core potentials, after Huo and Kim (Chem. Phys. Lett. 319, 576). Ionisation from those cores is left out.", "on_G₀W₀'s_levels": "The same sum, on ωB97X-D3(BJ)'s orbitals in that basis, with their binding energies from PySCF's G₀W₀ (density-fitted, by analytic continuation), and with no level moved. Each estimates a band of the photoelectron spectrum, without spin–orbit coupling, though beyond about 20 eV a real band often breaks up into satellites. Levels that DFT puts deeper than 40 eV only keep DFT's energies, and are marked so. A level's make-up is Löwdin's, in the free atoms' orbitals.", "dipole_and_polarisability": "ωB97M-V without its VV10 term, in PySCF, with all electrons in x2c-TZVPPall and diffuse functions. The polarisability is the electronic part alone, from the dipole in small static fields."}, "checks_against_measurements": ["On 13 measured peak cross sections of main-group molecules (etchants, CO2 and halides of Si, Ga, Ge and Sn), BEB on Hartree–Fock's levels is off by a mean of 1.54 Å² (20.6%), and it misses the limits that were set beforehand (20% in values, 50% in their differences, and 85% of those with the right sign). Its mean signed error is -9.8%, and its largest is 3.71 Å². Its differences between related molecules are 38% off, and 10 of the 11 that are clearly not zero have the right sign. On those 13, BEB on G₀W₀'s levels is off by 22.7%, and misses the limits too. On 7 more (alcohols, oxides of nitrogen and C2H2), which are too few to judge, the two are off by 12.5% and 20.6%, or 16.1% and 19.5% with a rough value for SiMe4.", "The rates, and the cross sections away from the peak, aren't checked.", "On 240 measured photoelectron bands up to 20 eV, of 50 small closed-shell molecules with no metal (matched in order), G₀W₀ is off by a mean of 0.24 eV (1.6%) and at most 1.0 eV, which passes the limit of 3% that was set beforehand. On 58 measured first bands of closed shells, many with heavy atoms, G₀W₀ is off by a mean of 0.15 eV (1.3%) and at most 0.5 eV, which passes the limit of 3% that was set beforehand. Radicals' aren't checked.", "On 16 measured polarisabilities (of hydrides, halides, three metallocenes and OsO4), ωB97M-V is off by a mean of 0.31 Å³ (3.6%), which passes the limit of 6% that was set beforehand, as do its trends. It had no case like this one, so this counts as unchecked."], "vertical_ionisation_energy_eV": {"ωB97M-V": 8.64, "PBE0-D3(BJ)": 8.47, "r²SCAN-D4": 8.38, "B2GP-PLYP-D3(BJ)": 8.65, "CCSD(T)": 8.76}, "Hartree–Fock_orbitals_[binding_eV,kinetic_eV,electrons]": [[9.9, 41.3, 2, "moved to the ionisation energy"], [12.4, 24.4, 2], [12.5, 33.5, 2], [12.7, 23.4, 2], [13.1, 22.9, 4], [13.4, 30.6, 2], [13.9, 27.5, 2], [14.0, 33.3, 2], [14.2, 25.2, 2], [14.4, 27.7, 2], [15.3, 25.3, 2], [15.5, 33.3, 2], [16.0, 23.9, 2], [16.0, 27.5, 2], [17.5, 28.4, 2], [18.4, 25.6, 2], [21.5, 36.2, 2], [23.5, 35.0, 2], [26.3, 38.6, 2], [28.0, 36.3, 2], [29.5, 14.4, 4], [32.6, 44.9, 2], [305.9, 435.9, 8], [422.9, 601.9, 2]], "BEB_cross_section_Å²": {"10 eV": 0.217, "12 eV": 0.538, "15 eV": 2.2, "20 eV": 7.02, "30 eV": 14.0, "50 eV": 19.8, "70 eV": 21.0, "100 eV": 20.4, "200 eV": 16.0, "500 eV": 9.31, "1000 eV": 5.61}, "its_peak": {"eV": 74, "Å²": 21.0}, "BEB_rate_coefficient_for_Maxwellian_electrons_m³_per_s": {"kT = 2 eV": {"value": 4.2e-16, "with_the_methods'_highest_and_lowest_ionisation_energies": [4e-16, 4.6e-16]}, "kT = 3 eV": {"value": 3.5e-15, "with_the_methods'_highest_and_lowest_ionisation_energies": [3.4e-15, 3.7e-15]}, "kT = 5 eV": {"value": 2.5e-14, "with_the_methods'_highest_and_lowest_ionisation_energies": [2.4e-14, 2.5e-14]}, "kT = 10 eV": {"value": 1.4e-13, "with_the_methods'_highest_and_lowest_ionisation_energies": [1.4e-13, 1.4e-13]}}, "on_G₀W₀'s_levels": {"G₀W₀_levels_[binding_eV,kinetic_eV,electrons,make-up]": [[9.0, 42.2, 2, "67% N 2p"], [11.8, 24.9, 2, "91% Cl 3p"], [11.8, 34.8, 2, "32% C 2p, 30% H 1s"], [12.1, 23.3, 2, "97% Cl 3p"], [12.4, 24.8, 4, "68% Cl 3p"], [12.6, 27.0, 2, "40% Cl 3p, 25% C 2p"], [13.1, 33.8, 2, "64% C 2p"], [13.2, 29.4, 2, "39% C 2p, 30% H 1s"], [13.5, 24.4, 2, "67% Cl 3p"], [13.7, 28.3, 2, "49% C 2p, 33% H 1s"], [14.3, 33.8, 2, "61% C 2p"], [14.4, 27.1, 2, "42% C 2p, 25% Cl 3p"], [15.0, 28.2, 2, "64% C 2p, 25% H 1s"], [15.1, 22.6, 2, "40% Cl 3p, 25% C 2p"], [16.2, 29.1, 2, "55% C 2p, 21% N 2p"], [17.0, 25.8, 2, "48% C 2p"], [19.3, 37.0, 2, "30% H 1s, 25% C 2p"], [21.0, 35.9, 2, "36% C 2s, 31% H 1s"], [23.1, 39.7, 2, "42% C 2s, 26% H 1s"], [24.5, 37.3, 2, "58% C 2s, 25% H 1s"], [25.0, 14.5, 4, "84% Cl 3s"], [27.8, 45.4, 2, "40% N 2s, 29% C 2s"], [279.9, 435.5, 8, "99% C 1s", "DFT's"], [391.9, 601.4, 2, "100% N 1s", "DFT's"]], "BEB_cross_section_Å²": {"10 eV": 0.149, "12 eV": 0.481, "15 eV": 2.9, "20 eV": 8.42, "30 eV": 16.1, "50 eV": 22.2, "70 eV": 23.3, "100 eV": 22.5, "200 eV": 17.5, "500 eV": 10.1, "1000 eV": 6.06}, "its_peak": {"eV": 71, "Å²": 23.3}, "BEB_rate_coefficient_for_Maxwellian_electrons_m³_per_s": {"kT = 2 eV": 4.6e-16, "kT = 3 eV": 4.1e-15, "kT = 5 eV": 2.9e-14, "kT = 10 eV": 1.6e-13}, "agreement": "Its first level, at 8.96 eV, is 4% above ωB97M-V's vertical ionisation energy. Its peak is 11% above that on Hartree–Fock's levels, and its rate at kT = 3 eV is 18% above theirs."}, "in_ωB97M-V": {"dipole_moment_D": 2.44, "mean_polarisability_Å³": 16.2}, "atoms_in_ωB97X-D3(BJ)_Å": "Al 0.000 0.000 0.000; Cl 0.137 1.772 -1.089; Cl 1.181 -0.238 1.700; C -1.367 -1.892 -2.911; C -1.932 -1.150 -1.700; N -1.095 -1.268 -0.505; C -1.236 -2.524 0.233; C -2.474 -2.566 1.127; H -0.386 -1.477 -3.193; H -1.233 -2.965 -2.703; H -2.042 -1.799 -3.777; H -2.041 -0.082 -1.950; H -2.951 -1.514 -1.477; H -0.338 -2.670 0.855; H -1.254 -3.371 -0.476; H -3.399 -2.417 0.546; H -2.554 -3.537 1.640; H -2.424 -1.775 1.892", "run_times": ["ωB97X-D3(BJ) relaxations of a neutral species, with its vibrations, and its single points in four functionals and with spin–orbit coupling, and its ions at that structure, its Hartree–Fock orbitals and its dipole in small fields, in PySCF (18 atoms): 896 s on 8 vCPUs (AMD EPYC).", "ωB97X-D3(BJ) single points of a neutral and its cation, with the neutral's Hartree–Fock orbitals and G0W0 levels, in PySCF (18 atoms): 158 s on 8 vCPUs (Intel Xeon)."]}